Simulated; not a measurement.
{"formula": "Y6SnSb2Te3", "space_group": "C2/m", "property": "electric field gradients and quadrupole couplings", "method": {"name": "r²SCAN+rVV10", "program": "dft", "known_error": "In our tests on 74 crystals, 83 quadrupole couplings of various elements lay typically 10% from the measured ones, and within 25% four times in five, though small ones can be far off."}, "notes": ["The gradients are for atoms at rest. Vzz is the tensor's principal value of largest size. A coupling is the size of eQVzz/h, for the isotope's tabulated quadrupole moment Q (Stone, IAEA, INDC(NDS)-0833, 2021). A site's number counts its element's sites in the structure's order.", "Spin–orbit coupling is left out, which can move the gradients at and beside Sn, Sb and Te. In our tests it moved some heavy elements' by next to nothing, and Bi's in Bi₂Se₃ by over half."], "caution": "Some of these results are doubtful; see the notes after them.", "values": {"sites": {"Y1": {"Vzz_1e21_V_per_m2": -1.68, "asymmetry": 0.24}, "Y2": {"Vzz_1e21_V_per_m2": 0.3, "asymmetry": 0.06}, "Y3": {"Vzz_1e21_V_per_m2": 1.7, "asymmetry": 0.39}, "Sn": {"Vzz_1e21_V_per_m2": 1.04, "asymmetry": 0.48}, "Sb": {"Vzz_1e21_V_per_m2": 1.64, "asymmetry": 0.3, "Vzz_axis": "at 56° to its shortest bond (to Y)", "isotope": "121Sb", "quadrupole_coupling_size_MHz": 21.6, "highest_NQR_line_MHz": 6.37}, "Te1": {"Vzz_1e21_V_per_m2": -2.23, "asymmetry": 0.13}, "Te2": {"Vzz_1e21_V_per_m2": -1.9, "asymmetry": 0.07}}}, "structure": {"cell": {"a": 19.051, "b": 4.368, "c": 8.737, "beta": 103.35}, "sites": [["Y", "4i", 0.1623, 0, 0.0879], ["Y", "4i", 0.1691, 0, 0.577], ["Y", "4i", 0.4983, 0, 0.76], ["Sn", "2a", 0, 0, 0], ["Sb", "4i", 0.3331, 0, 0.6662], ["Te", "2c", 0, 0, 0.5], ["Te", "4i", 0.3321, 0, 0.1669]], "relaxed_in": "r²SCAN+rVV10", "starting_structure": "a calculated one from the Alexandria database"}, "ground_state": {"method": "r²SCAN+rVV10", "program": "dft", "energy_above_hull_meV_per_atom": 6, "magnetic_order": "none"}, "notes_on_the_results": {"notes": ["At Sb, a coarser mesh of k-points changes the gradient by 10%.", "By Löwdin's projections, Sb's p orbital along the axis of Vzz holds 1.35 electrons, and the two across it 1.33 each on average. These counts move charge from anions to cations, so they compare only between sites with like neighbours, and to about 0.03 electron. In our tests an imbalance of under 0.2 electron followed the gradient poorly.", "At Y1, Y2, Y3, Sn, Te1 and Te2, a coarser mesh of k-points may change the gradient by up to a quarter, or by 0.04 × 10²¹ V/m² where it is small."]}, "run_times": {"this_property": ["r²SCAN+rVV10 single point with electric field gradients, 2 runs (12 atoms): 17 s (288 k-points) and 30 s (600 k-points) on 16 vCPUs (AMD EPYC).", "r²SCAN+rVV10 single point (12 atoms, 288 k-points): 28 s on 16 vCPUs (AMD EPYC).", "Together these used 20 vCPU-minutes."]}}